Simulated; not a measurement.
{"formula": "In(OH)3", "space_group": "R-3", "property": "an insulator's quasiparticle gap, as photoemission measures it", "method": {"name": "G₀W₀, starting from the crystal as relaxed in r²SCAN", "program": "dft", "settings": {"start": "PBE"}, "as_run": ["G₀W₀ from PBE, by the DFT code, on the structure that r²SCAN relaxed in the DFT code, with the screening's full dependence on frequency and without spin–orbit coupling or phonons."], "by_quantity": ["band gap, least direct gap: G₀W₀ from PBE"], "in_general": "One step of many-body perturbation theory corrects a starting functional's band edges for screened exchange and correlation. Excitons, phonons and spin–orbit coupling, which usually lower absorption edges, are left out. Started from r²SCAN it averaged 0.1 eV above 24 simple solids' measured gaps, and started from HSE06 0.3, scattering by 0.2. From r²SCAN, shallow filled d levels left gaps too narrow, by 1.4 eV in CuCl and 0.5 in ZnO, probably partly because our basis is incomplete. The DFT code calculates the quasiparticle levels. Our own scripts extrapolate them in plane waves and k-points, interpolate the corrections onto the crystal's denser bands, and for heavy atoms may estimate spin–orbit coupling from its effect in r²SCAN.", "caveats": ["One step of GW depends on its start. From PBE it usually leaves gaps too narrow, most with shallow filled d levels, or where it more than doubles PBE's gap.", "The real crystal is cubic, with each H in one of two places at random. This is an ordered model of it."]}, "notes": ["G₀W₀ from PBE, by the DFT code, on the structure that r²SCAN relaxed in the DFT code, with the screening's full dependence on frequency and without spin–orbit coupling or phonons."], "structure": {"cell": {"a": 11.324, "c": 6.859}, "sites": [["In", "3a", 0, 0, 0], ["In", "9e", 0.5, 0, 0], ["O", "18f", 0.0074, 0.1629, 0.1759], ["O", "18f", 0.0528, 0.2732, 0.6037], ["H", "18f", 0.0235, 0.5992, 0.6505], ["H", "18f", 0.0734, 0.8807, 0.7382]], "relaxed_in": "r²SCAN", "starting_structure": "a calculated one from the Materials Project"}, "values": {"band_gap_by_G₀W₀_from_PBE_in_eV": 5.26, "least_direct_gap_by_G₀W₀_from_PBE_in_eV": 5.4, "excess_of_the_least_direct_gap_over_the_band_gap_by_G₀W₀_from_PBE_in_eV": 0.14}, "notes_on_the_results": {"notes": ["Band gap by G₀W₀: 5.26 eV, indirect, from the zone-boundary point k = (0, 1, 0.5) to Γ. The least direct gap is 5.40 eV, at Γ. Here k is in the reciprocal axes of the conventional cell.", "In PBE, G₀W₀'s two edge states lie 3.00 eV apart. With bare exact exchange in place of PBE's exchange and correlation they would lie 12.4 eV apart, so screening takes back 7.2 eV. The quasiparticles' weights Z are 0.78 at the top and 0.84 at the bottom.", "Convergence: 32 k-points, with the screening and the empty bands cut off at 100 eV, give an unconverged 4.82 eV. Extrapolating the mesh, from 8 and 32 points, changes that by −0.01 eV. Extrapolating the basis, by runs with harder PAW files and cutoffs of up to 260 eV on a coarser mesh, and by a remainder that is fitted to higher cutoffs in small cells, changes it by +0.44 eV. The numerical error is about ±0.08 eV, mostly from the basis.", "Spin–orbit coupling changes r²SCAN's gap by under 0.02 eV."], "on_the_method": {"caveats": ["The numerical error is about ±0.08 eV, mostly from the basis."], "uncertainty_of_the_calculation": {"band gap": "0.08 eV"}}}, "run_times": {"this_calculation": ["G₀W₀@PBE quasiparticle energies with their ground state, 4 runs (28 atoms): from 29 s (2 k-points, 645 bands, 100 eV screening cutoff) to 5.3 min (2 k-points, 1,306 bands, 165 eV screening cutoff) on 4 vCPUs (AMD EPYC), summing to 8.2 min.", "G₀W₀@PBE quasiparticle energies with their ground state, 2 runs (28 atoms): 6.7 min (2 k-points, 2,501 bands, 260 eV screening cutoff) and 7.0 min (32 k-points, 645 bands, 100 eV screening cutoff) on 16 vCPUs (Intel Xeon).", "r²SCAN single point with band energies (28 atoms, 32 k-points, bands at 6 k-points): 7 s on 4 vCPUs (AMD EPYC).", "r²SCAN+SOC single point with band energies (28 atoms, 32 k-points, with a search for the band edges over many further k-points): 9 s on 16 vCPUs (AMD EPYC).", "Together these used 4.2 vCPU-hours."]}}